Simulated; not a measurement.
{"material": "A free film of tetragonal (P4₂/nmc) HfO2 with (101) faces, 6 layers of cations thick, at its crystal's own lattice, bare, doped with 1 × (2 Gd for Hf and 1 O vacancy) in the cell", "series": ["A free film of HfO2, 6 layers of cations thick, with 4 in each, at its crystal's own lattice, doped with 1 × (2 Gd for Hf and 1 O vacancy) in the cell. What changes is the phase and its face.", "A free film of tetragonal (P4₂/nmc) HfO2 with (101) faces, 6 layers of cations thick, at its crystal's own lattice, bare, doped with 1 × (a dopant's neutral group) in the cell. What changes is the dopant.", "A free film of a compound in the phase tetragonal (P4₂/nmc) with (101) faces, 6 layers of cations thick, at its crystal's own lattice, bare, doped with 1 × (2 Gd for the host's cation and 1 O vacancy) in the cell. What changes is the compound.", "A free film of tetragonal (P4₂/nmc) HfO2 with (101) faces, 6 layers of cations thick, at its crystal's own lattice, with both faces ended alike, doped with 1 × (2 Gd for Hf and 1 O vacancy) in the cell. What changes is the ending."], "method": "Plane-wave PAW DFT in VASP 6.6.1, with static nuclei and a 600 eV cutoff, on a neutral periodic film of Hf22Gd2O47 with 14 Å of vacuum and a dipole correction. It was cut from the crystal's r²SCAN+rVV10 structure (indexed on a cell of 3.565, 3.565 and 5.157 Å at 90.0°, 90.0° and 90.0°), with a face of 7.131 × 7.212 Å at 60.4°. The 4f shell of Gd is held in the core. Energies are on a 1×2 k-mesh that is shifted off Γ. Levels are on a 2×2 one with Γ, which can miss a band's edge, and so are HSE06's energies, as differences from r²SCAN+rVV10's. One-shot HSE06 is HSE06's energy and levels on r²SCAN+rVV10's orbitals, without self-consistency. There is no vibrational energy, substrate or electrode. The cell has 24 cation sites, 4 in each layer, so the dopants aren't dilute. At each depth the learned potential PET-MAD, with an electrostatic term of ours, searched their sites and surroundings, from the undoped film's r²SCAN+rVV10 structure. The dopants stay in the named layers of cations, or for an anion beside them, and anything that only balances their charge may lie about a layer further. The middle is only 2 layers under a face's, so it isn't the bulk. It is both central layers, which dopants may share, so the sign of the vacuum's step there can depend on which the search took. r²SCAN+rVV10 relaxed the lowest few, with every atom free and steps from PET-MAD, and the other functionals' values are single points on the lowest that keeps the phase, or failing that the lowest. For the solution energy the undoped film takes up 2 cations of bixbyite Gd2O3 and gives off 2 cations of monoclinic HfO2. By our own mark, a doped film keeps its phase if the bonds of the half of its cations that lie furthest from the dopants are, as vectors, within 0.16 Å of the undoped film's on average.", "known_errors": ["r²SCAN+rVV10's segregation energies, against 4 estimated from annealed surfaces (Y in ZrO2 and Al2O3, Ca in MgO and Mg in Al2O3): 143% off on average (our mark is 50%), and 3 are too large in size; 4 of 4 have the right sign. This missed our marks. Their trends across dopants, and the solution energies, are unchecked.", "The crystals' ionisation energies in HSE06, one-shot or self-consistent, against 9 from photoemission on oxides and GaN: 7% off on average (our mark is 10%), and 3 are too large in size; the changes between them are 71% off (mark 50%), and 24 of 27 go the right way. This missed our marks.", "A search with twice the effort, from another seed, found a lower form, by over 0.05 eV a cell, in 3 of 35 of the dopants' depths that keep their phase. The largest gain was 1.05 eV a cell, or 70% of their mean solution energy.", "In PBEsol, Quantum ESPRESSO's energies for each area differ from VASP's by 1.1% on average, in 82 of our bare films.", "On average over the 348 of our bare HfO2 films that had both, one-shot HSE06 differs from self-consistent HSE06 by 0.3% in the energy for each area, +0.05 eV (+0.6%) in the ionisation energy and +0.13 eV (+2.5%) in the gap.", "Another code, our DFT code, with its own PAW files, puts the polar, antipolar and tetragonal crystals' r²SCAN+rVV10 energies over the monoclinic's within 2.1 meV per cation of VASP's, and within 3.5%.", "A dopant's own empty level may be further off. One-shot gaps are wider than self-consistent ones by 10% in TiO2, 32% in CeO2, and within 5% of them in our other compounds that had both.", "A doped film often has several nearly tied forms, and which is lowest can change the vacuum's step by 1 eV, or as much as its whole size."], "doubts": ["Some of these results are doubtful; see the notes after them."], "thickness_at_the_crystal's_density_nm": 1.76, "segregation_energy_eV_per_Gd": {"about": "The film's energy with the dopants there, over that with them in its middle.", "in the top layer": {"r²SCAN+rVV10": -0.781, "r²SCAN": -0.751, "PBEsol": -0.657, "LDA": -0.691, "one-shot HSE06": -0.725, "methods_agree_on_the_sign": "yes"}, "in the second layer": {"r²SCAN+rVV10": -0.496, "r²SCAN": -0.498, "PBEsol": -0.474, "LDA": -0.481, "one-shot HSE06": -0.506, "methods_agree_on_the_sign": "yes"}}, "about_the_edges": "Against the vacuum beside each face. The film's own edges are its last filled and first empty levels, wherever in the film they lie.", "the_undoped_film's_own_edges_eV": {"r²SCAN+rVV10": {"top": {"ionisation_energy": 7.16, "electron_affinity": 2.4}, "bottom": {"ionisation_energy": 7.15, "electron_affinity": 2.4}, "gap": 4.76}, "one-shot HSE06": {"top": {"ionisation_energy": 7.91, "electron_affinity": 1.93}, "bottom": {"ionisation_energy": 7.9, "electron_affinity": 1.93}, "gap": 5.97}}, "about_the_sites": "Coordinations are Hoppe's effective ones, with their weighted bond lengths, and charges are Bader's. A vacancy's place is the undoped film's O site that is left over when the others are paired with the doped film's anions. Those often move so that two or more sites share the vacancy, and another of them, a few Å away, could then as well have been given.", "with_the_dopants": {"in the top layer": {"search": "PET-MAD relaxed 906 starts, of which 433 left the phase, and r²SCAN+rVV10 relaxed 5. Of PET-MAD's starts, 8 came from the forms that like dopants or hosts take. The others ended -0.79 (out of the phase), -0.79 (out of the phase), -0.79 (out of the phase) and -0.14 (out of the phase) eV from this one.", "r²SCAN+rVV10_change_in_the_bonds_far_from_them_A": 0.02, "that_change_in_each_layer_from_the_top_A": [0.41, 0.43, 0.11, 0.04, 0.01, 0.01], "solution_energy_eV_per_Gd": {"r²SCAN+rVV10": -0.984, "r²SCAN": -0.971, "PBEsol": -0.899, "LDA": -0.96, "one-shot HSE06": -0.975, "methods_agree_on_the_sign": "yes"}, "change_from_the_undoped_film_in_the_top's_vacuum_over_the_bottom's_eV": {"r²SCAN+rVV10": -0.14, "r²SCAN": -0.14, "PBEsol": -0.17, "LDA": -0.18}, "the_film's_own_edges_eV": {"r²SCAN+rVV10": {"top": {"ionisation_energy": 6.93, "electron_affinity": 2.44}, "bottom": {"ionisation_energy": 7.08, "electron_affinity": 2.58}, "gap": 4.5}, "one-shot HSE06": {"top": {"ionisation_energy": 7.69, "electron_affinity": 1.97}, "bottom": {"ionisation_energy": 7.83, "electron_affinity": 2.11}, "gap": 5.72}}, "r²SCAN+rVV10_sites": [{"what": "Gd", "depth_under_the_top_layer_A": 0.05, "coordination": 6.5, "bond_A": 2.354, "bader_charge_e": 2.14}, {"what": "Gd", "depth_under_the_top_layer_A": 0.05, "distances_to_those_before_A": [3.51], "coordination": 6.5, "bond_A": 2.352, "bader_charge_e": 2.14}, {"what": "O vacancy", "depth_under_the_top_layer_A": 2.13, "distances_to_those_before_A": [4.06, 4.07]}]}, "in the second layer": {"search": "PET-MAD relaxed 805 starts, of which 251 left the phase, and r²SCAN+rVV10 relaxed 4. Of PET-MAD's starts, 9 came from the forms that like dopants or hosts take. The others ended -0.45 (out of the phase), +0.00 and +0.11 eV from this one.", "r²SCAN+rVV10_change_in_the_bonds_far_from_them_A": 0.04, "that_change_in_each_layer_from_the_top_A": [0.52, 0.34, 0.13, 0.06, 0.03, 0.02], "solution_energy_eV_per_Gd": {"r²SCAN+rVV10": -0.699, "r²SCAN": -0.718, "PBEsol": -0.716, "LDA": -0.75, "one-shot HSE06": -0.756, "methods_agree_on_the_sign": "yes"}, "change_from_the_undoped_film_in_the_top's_vacuum_over_the_bottom's_eV": {"r²SCAN+rVV10": -1.22, "r²SCAN": -1.22, "PBEsol": -1.12, "LDA": -1.11}, "the_film's_own_edges_eV": {"r²SCAN+rVV10": {"top": {"ionisation_energy": 5.93, "electron_affinity": 1.89}, "bottom": {"ionisation_energy": 7.16, "electron_affinity": 3.11}, "gap": 4.05}, "one-shot HSE06": {"top": {"ionisation_energy": 6.68, "electron_affinity": 1.62}, "bottom": {"ionisation_energy": 7.9, "electron_affinity": 2.84}, "gap": 5.06}}, "r²SCAN+rVV10_sites": [{"what": "Gd", "depth_under_the_top_layer_A": 2.96, "coordination": 7.6, "bond_A": 2.344, "bader_charge_e": 2.13}, {"what": "Gd", "depth_under_the_top_layer_A": 3.01, "distances_to_those_before_A": [3.59], "coordination": 7.6, "bond_A": 2.329, "bader_charge_e": 2.12}, {"what": "O vacancy", "depth_under_the_top_layer_A": 0.79, "distances_to_those_before_A": [4.02, 4.18]}]}, "in the middle": {"search": "PET-MAD relaxed 601 starts, of which 577 left the phase, and r²SCAN+rVV10 relaxed 4. Of PET-MAD's starts, 11 came from the forms that like dopants or hosts take. The others ended -0.88 (out of the phase), -0.29 (out of the phase) and +0.00 eV from this one.", "r²SCAN+rVV10_change_in_the_bonds_far_from_them_A": 0.14, "that_change_in_each_layer_from_the_top_A": [0.36, 0.53, 0.37, 0.11, 0.04, 0.02], "solution_energy_eV_per_Gd": {"r²SCAN+rVV10": -0.203, "r²SCAN": -0.22, "PBEsol": -0.241, "LDA": -0.269, "one-shot HSE06": -0.25, "methods_agree_on_the_sign": "yes"}, "change_from_the_undoped_film_in_the_top's_vacuum_over_the_bottom's_eV": {"r²SCAN+rVV10": -0.43, "r²SCAN": -0.42, "PBEsol": -0.38, "LDA": -0.38}, "the_film's_own_edges_eV": {"r²SCAN+rVV10": {"top": {"ionisation_energy": 6.73, "electron_affinity": 2.38}, "bottom": {"ionisation_energy": 7.16, "electron_affinity": 2.8}, "gap": 4.36}, "one-shot HSE06": {"top": {"ionisation_energy": 7.48, "electron_affinity": 1.97}, "bottom": {"ionisation_energy": 7.9, "electron_affinity": 2.39}, "gap": 5.51}}, "r²SCAN+rVV10_sites": [{"what": "Gd", "depth_under_the_top_layer_A": 5.82, "coordination": 7.4, "bond_A": 2.331, "bader_charge_e": 2.12}, {"what": "Gd", "depth_under_the_top_layer_A": 5.82, "distances_to_those_before_A": [3.53], "coordination": 7.3, "bond_A": 2.329, "bader_charge_e": 2.12}, {"what": "O vacancy", "depth_under_the_top_layer_A": 3.59, "distances_to_those_before_A": [4.07, 4.06]}]}}, "r²SCAN+rVV10_structure_with_the_dopants_in_the_top_layer": {"cell_A": [[7.131, 0.0, 0.0], [3.565, 6.269, 0.0], [0.0, 0.0, 30.4]], "fractional_positions": {"O": "0.6130 0.2802 0.7704; 0.1330 0.7247 0.7668; 0.6511 0.7233 0.7663; 0.1062 0.2944 0.7553; 0.7940 0.9198 0.7122; 0.3166 0.8730 0.7055; 0.3303 0.4462 0.7030; 0.7274 0.4439 0.7026; 0.9571 0.5907 0.6659; 0.4723 0.0814 0.6582; 0.9529 0.0812 0.6579; 0.1222 0.2625 0.6186; 0.5832 0.3392 0.6169; 0.1673 0.7259 0.6168; 0.6129 0.7263 0.6167; 0.7772 0.9521 0.5774; 0.2792 0.9472 0.5690; 0.8147 0.3976 0.5628; 0.2936 0.3980 0.5627; 0.4500 0.6064 0.5264; 0.9368 0.6323 0.5239; 0.4869 0.0544 0.5169; 0.9647 0.0545 0.5168; 0.1137 0.2790 0.4770; 0.6124 0.2808 0.4767; 0.1484 0.7177 0.4691; 0.6399 0.7179 0.4690; 0.7840 0.9382 0.4300; 0.2802 0.9457 0.4291; 0.8137 0.3824 0.4204; 0.3099 0.3825 0.4203; 0.9503 0.6052 0.3810; 0.4508 0.6044 0.3809; 0.4817 0.0461 0.3730; 0.9783 0.0463 0.3729; 0.1198 0.2668 0.3326; 0.6184 0.2695 0.3320; 0.1461 0.7132 0.3245; 0.6466 0.7132 0.3245; 0.2876 0.9304 0.2864; 0.7870 0.9316 0.2860; 0.8167 0.3746 0.2788; 0.3149 0.3746 0.2788; 0.4568 0.5924 0.2358; 0.9557 0.5947 0.2355; 0.4776 0.0474 0.2296; 0.9804 0.0473 0.2296", "Hf": "0.4634 0.5810 0.7453; 0.9524 0.6066 0.7382; 0.8016 0.9029 0.6444; 0.2827 0.9409 0.6396; 0.2888 0.4126 0.6393; 0.8049 0.4123 0.6391; 0.6257 0.2547 0.5457; 0.1300 0.7524 0.5456; 0.6237 0.7525 0.5456; 0.1294 0.2474 0.5432; 0.9610 0.5842 0.4497; 0.4641 0.5779 0.4489; 0.9601 0.0829 0.4486; 0.4631 0.0829 0.4486; 0.2995 0.9071 0.3540; 0.8006 0.9050 0.3533; 0.7976 0.4120 0.3519; 0.2966 0.4120 0.3519; 0.6365 0.2335 0.2599; 0.1389 0.2288 0.2597; 0.1303 0.7447 0.2565; 0.6311 0.7448 0.2565", "Gd": "0.4596 0.0957 0.7387; 0.9506 0.0971 0.7387"}}, "notes_on_the_results": {"doubts": ["The film with the dopants in the top layer is only metastable. Another, in which the bonds far from them change by 0.49 Å, lies 0.79 eV a cell lower in r²SCAN+rVV10. No barrier towards the lower film was calculated, so this one may only rest on a shoulder on the way there.", "The film with the dopants in the second layer is only metastable. Another, in which the bonds far from them change by 0.49 Å, lies 0.45 eV a cell lower in r²SCAN+rVV10. No barrier towards the lower film was calculated, so this one may only rest on a shoulder on the way there.", "The film with the dopants in the middle is only metastable. Another, in which the bonds far from them change by 0.51 Å, lies 0.88 eV a cell lower in r²SCAN+rVV10. No barrier towards the lower film was calculated, so this one may only rest on a shoulder on the way there.", "With the dopants in the middle, the bonds of a face's layer change by 0.36 Å, though the film passes our mark, so the values that count from it include that rearrangement.", "The undoped film may have such a lower form too, whether or not its own record has found one, so this doesn't show that the dopants cause it."]}, "run_times": ["a crystal's r²SCAN+rVV10 relaxation in VASP, with steps from PET-MAD (12 atoms): 264 s on 8 vCPUs (AMD EPYC).", "a search of the faces with the learned potential PET-MAD, 2 runs (72 atoms): 217 to 561 s each on 16 vCPUs (AMD EPYC).", "a film's r²SCAN+rVV10 relaxation in VASP, with steps from PET-MAD, 15 runs (71 to 72 atoms): 951 to 2,175 s each on 16 vCPUs (AMD EPYC, Intel Xeon).", "a search of the dopants' sites with the learned potential PET-MAD, 12 runs (71 atoms): 363 to 866 s each on 32 vCPUs (AMD EPYC, Intel Xeon).", "a search of the dopants' sites with the learned potential PET-MAD, 6 runs (71 atoms): 88 to 203 s each on 8 vCPUs (AMD EPYC).", "a film's single points in VASP, in r²SCAN+rVV10, r²SCAN, PBEsol and the LDA, with Bader's charges by critic2, 4 runs (71 to 72 atoms): 1,244 to 2,429 s each on 16 vCPUs (AMD EPYC).", "a film's one-shot HSE06 single point in VASP, after one in r²SCAN+rVV10, 4 runs (71 to 72 atoms): 1,021 to 1,295 s each on 32 vCPUs (AMD EPYC).", "a crystal's single points in VASP, in r²SCAN+rVV10, r²SCAN, PBEsol and the LDA, with Bader's charges by critic2 (12 atoms): 244 s on 8 vCPUs (AMD EPYC).", "a crystal's one-shot HSE06 single point in VASP, after one in r²SCAN+rVV10, 2 runs (12 atoms): 135 to 234 s each on 8 vCPUs (AMD EPYC).", "a crystal's r²SCAN+rVV10 relaxation in VASP, with steps from PET-MAD (40 atoms): 1,020 s on 32 vCPUs (Intel Xeon).", "a crystal's single points in VASP, in r²SCAN+rVV10, r²SCAN, PBEsol and the LDA, with Bader's charges by critic2 (40 atoms): 700 s on 32 vCPUs (AMD EPYC).", "a crystal's one-shot HSE06 single point in VASP, after one in r²SCAN+rVV10 (40 atoms): 790 s on 16 vCPUs (AMD EPYC).", "a crystal's r²SCAN+rVV10 relaxation in VASP, with steps from PET-MAD (12 atoms): 473 s on 16 vCPUs (AMD EPYC).", "a crystal's single points in VASP, in r²SCAN+rVV10, r²SCAN, PBEsol and the LDA, with Bader's charges by critic2 (12 atoms): 176 s on 16 vCPUs (AMD EPYC)."]}